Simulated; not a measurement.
{"formula": "La5Au2Sn", "space_group": "I4/mcm", "property": "Bader charges", "method": {"name": "r²SCAN, with Bader's analysis of the density", "program": "our DFT code", "known_error": "In our tests on over 100 crystals, our DFT code's and VASP's mean charges of an element differed by 0.01 e in the median, and by about 0.3 e at most, in perchlorates, where our DFT code's match a calculation with all the electrons."}, "notes": ["Sites are numbered by element in the order of the structure's list, and are given only where an element's atoms differ by 0.05 e or more.", "A Bader charge is not an oxidation state: in a salt it's usually smaller, and in an alloy it also counts how the atoms share the space.", "Our own script averages the atoms' charges, and gives any maximum of the density on a bond between two like atoms of a non-metal or metalloid to those atoms.", "Electrons between the atoms, as in an electride, count as an atom's unless the density has a maximum there.", "The values leave out spin–orbit coupling."], "caution": "The crystal's structure or ground state is in some doubt; see the notes after the results.", "values": {"mean_charges_e": {"La": 1.15, "Au": -1.87, "Sn": -2.02}, "charges_of_unlike_sites_e": {"La1": 1.29, "La2": 1.12}, "mean_basin_volumes_Å3": {"La": 27.3, "Au": 34.1, "Sn": 44.0}}, "structure": {"cell": {"a": 8.451, "c": 13.936}, "sites": [["La", "4c", 0, 0, 0], ["La", "16l", 0.1587, 0.6587, 0.1444], ["Au", "8h", 0.3655, 0.8655, 0], ["Sn", "4a", 0, 0, 0.25]], "relaxed_in": "r²SCAN", "starting_structure": "a calculated one from the Alexandria database"}, "ground_state": {"method": "r²SCAN", "program": "our DFT code", "energy_above_hull_meV_per_atom": 14, "magnetic_order": "ferromagnetic"}, "notes_on_the_results": {"notes": ["The remaining notes are on the crystal's structure and ground state.", "DFT often gives a metal weak moments that the real one lacks, so this one's may not be real."]}, "run_times": {"this_property": ["Our DFT code, r²SCAN single point with Bader charges (16 atoms, 200 k-points, spin-polarised): 57 s on 16 vCPUs (AMD EPYC)."]}}